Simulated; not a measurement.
{"formula": "PtCu15Zn4", "space_group": "P4/mmm", "property": "orbital make-up of the electronic states", "method": {"name": "r²SCAN, with Löwdin's projections of the states", "program": "our DFT code", "known_error": "In our tests on 61 crystals, our DFT code and VASP agreed within 0.05 eV on a centre and 1 point on a share nine times in ten, but another choice of orbitals often changes a share by 10 to 60% of itself, and typically moves a centre by 0.1 eV, or by 0.3 for an early metal's d and 0.7 for a metal's p."}, "notes": ["Our DFT code projects the states on free atoms' orbitals, made orthogonal by Löwdin's method, and our own script averages over energy, so counts and shares are approximate.", "A shell's centre is the mean energy of the middle 80% of its filled states, over all its element's atoms, and its marks are the means around their 10% and 90% points. Its count includes its share of the bonds, so a formally empty shell has one too.", "In our tests against measurement (in arXiv:1505.05245 and arXiv:2007.11150), r²SCAN put the d states of Zn and Cd 1.6 to 3.2 eV too high.", "Energies are from the Fermi level, and states are counted down to −12 eV, or −17 for Zn 3d. A shell may have gaps between its marks, so its centre is a mean and needn't be a level. Weight in a distant band can pull a mark far out, and the centre too.", "Densities of states are of both spins, and are converged to about 5%, except beside narrow peaks and in dips. Those at the Fermi level are averaged over about 0.1 eV, so beside a steep edge they take in its tail.", "These states are calculated without spin–orbit coupling, which would split Pt 5d."], "caution": "Some of these results are doubtful; see the notes after them.", "structure": {"cell": {"a": 3.649, "c": 18.078}, "sites": [["Pt", "1a", 0, 0, 0], ["Cu", "1c", 0.5, 0.5, 0], ["Cu", "2e", 0, 0.5, 0.5], ["Cu", "2h", 0.5, 0.5, 0.2032], ["Cu", "2h", 0.5, 0.5, 0.4013], ["Cu", "4i", 0, 0.5, 0.1032], ["Cu", "4i", 0, 0.5, 0.3015], ["Zn", "2g", 0, 0, 0.2011], ["Zn", "2g", 0, 0, 0.4004]], "relaxed_in": "r²SCAN", "starting_structure": "a calculated one from the Alexandria database"}, "values": {"filled_shells": {"Pt 5d": {"electrons_per_atom": 9.3, "centre_eV": -3.38, "lower_mark_eV": -5.5, "upper_mark_eV": -1.1}, "Cu 3d": {"electrons_per_atom": 9.8, "centre_eV": -3.1, "lower_mark_eV": -4.5, "upper_mark_eV": -1.9}, "Zn 3d": {"electrons_per_atom": 10.0, "centre_eV": -7.69, "lower_mark_eV": -7.9, "upper_mark_eV": -7.0}}, "states_at_the_fermi_level_per_eV_per_atom": 0.28, "mean_states_per_eV_per_atom_in_ranges_from_the_fermi_level": {"−1.5 to 0 eV": 0.44, "−0.3 to 0 eV": 0.31, "0 to 0.3 eV": 0.24, "0 to 1.5 eV": 0.25}, "shares_at_the_fermi_level_percent": {"Cu 3d": 26, "Pt 5d": 4, "the rest": 70}, "states_at_the_fermi_level_per_eV_per_atom_of_its_element": {"Pt 5d": 0.22, "Cu 3d": 0.097, "Zn 3d": 0.007}}, "ground_state": {"method": "r²SCAN", "program": "our DFT code", "energy_above_hull_meV_per_atom": 22, "magnetic_order": "none"}, "notes_on_the_results": {"notes": ["Within 1.5 eV of the Fermi level the density of states, per eV and atom and averaged over about 0.1 eV, is highest (0.79) at −1.30 eV. Within 1.5 eV of the Fermi level it is lowest (0.21) at +1.45 eV.", "The rest of the states lies in shells that aren't named, such as most elements' outer s, or in no orbital, as between the atoms. At the Fermi level it is so large that the named shells are a poor description. Most metals' empty p shells aren't projected on, so their neighbours' counts and shares take in part of that weight."]}, "run_times": {"this_property": ["Our DFT code, r²SCAN single point with density of states (20 atoms, 300 k-points, 1,296-point k-mesh for the density of states): 2.1 min on 16 vCPUs (Intel Xeon)."]}}